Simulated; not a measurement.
{"material": "amorphous Hf₆₀Al₂₅Sc₁₅ oxynitride with 50% N", "nominal_atomic_percent": {"Al": 10.25, "Hf": 24.59, "N": 29.51, "O": 29.51, "Sc": 6.15}, "how_its_cells_were_made": "The learned potential PET-MAD-S 1.6 cooled 6 melts of about 100 atoms (starting temperature 4200 to 4500 K) at 93 to 290 K/ps, with its pressure corrected to DFT's, to 45% of their starting temperature, and then to 300 K in a few ps. VASP, in r²SCAN+rVV10 without spin, then relaxed each glass's atoms and volume at 0 K. Springs kept the hot anions from pairing. So fast a quench leaves more disorder than a real glass has, and the composition may really crystallise or unmix.", "cell": "Number 1 of 6. One cell's values scatter about the glass's.", "atoms_in_the_cell": {"Al": 10, "Hf": 25, "N": 30, "O": 29, "Sc": 6}, "structure": {"method": "A learned potential's quench, last relaxed in r²SCAN+rVV10 by our DFT code.", "cubic_cell_side_angstrom": 10.786, "positions_angstrom": {"Al": [[0.6, 6.84, 3.66], [2.54, 7.88, 9.24], [2.65, 4.85, 8.3], [0.69, 9.78, 3.02], [2.52, 7.77, 1.59], [1.24, 9.9, 7.18], [2.22, 7.22, 6.28], [10.67, 1.14, 8.45], [4.38, 6.65, 4.0], [7.51, 3.91, 0.2]], "Hf": [[3.57, 10.48, 1.91], [0.57, 4.61, 5.75], [6.75, 6.45, 2.44], [8.63, 0.99, 2.47], [6.41, 8.08, 6.02], [9.2, 4.28, 2.74], [8.38, 6.72, 10.62], [1.44, 1.68, 3.39], [10.23, 7.79, 8.21], [9.86, 1.74, 5.5], [4.61, 3.35, 2.33], [10.42, 2.28, 0.32], [6.4, 5.67, 8.29], [0.43, 10.13, 10.59], [6.44, 0.81, 5.13], [4.55, 5.44, 0.17], [5.18, 2.85, 8.36], [2.67, 2.34, 10.62], [4.46, 10.7, 7.75], [10.19, 4.64, 8.7], [6.52, 4.4, 5.2], [1.21, 5.42, 0.38], [3.72, 3.32, 5.57], [5.58, 8.57, 9.94], [3.74, 9.56, 4.79]], "N": [[6.15, 6.54, 10.33], [8.14, 5.3, 1.35], [4.67, 5.07, 5.09], [1.45, 4.12, 9.56], [1.07, 8.93, 8.91], [10.29, 6.0, 7.06], [6.06, 7.72, 3.98], [2.28, 10.6, 3.74], [5.77, 3.46, 0.6], [4.9, 5.58, 2.34], [9.93, 0.41, 0.99], [6.52, 3.81, 7.14], [10.48, 8.39, 3.75], [9.78, 2.6, 9.15], [4.0, 1.54, 1.31], [1.16, 1.07, 9.86], [7.7, 10.5, 3.9], [10.45, 6.4, 9.95], [8.04, 1.05, 6.48], [4.96, 9.47, 0.86], [4.6, 1.76, 6.68], [2.92, 6.87, 10.77], [8.48, 8.52, 6.4], [1.67, 9.43, 1.35], [0.26, 0.61, 6.73], [5.57, 9.99, 6.14], [10.43, 0.51, 3.78], [8.11, 4.86, 9.34], [4.43, 4.68, 8.91], [2.22, 4.01, 6.73]], "O": [[3.05, 2.87, 3.77], [8.6, 2.65, 3.83], [10.24, 5.53, 4.08], [2.9, 10.12, 6.65], [3.87, 9.03, 8.99], [7.03, 0.42, 1.4], [5.79, 2.68, 4.13], [7.23, 6.1, 6.32], [1.68, 6.22, 4.95], [6.8, 2.08, 9.29], [8.41, 8.15, 9.15], [4.96, 10.55, 3.5], [9.68, 10.45, 8.91], [8.57, 2.76, 1.18], [10.76, 4.16, 1.42], [9.76, 3.5, 6.66], [5.8, 7.57, 7.89], [1.39, 2.01, 1.47], [4.09, 1.38, 9.38], [1.34, 6.55, 2.13], [2.46, 6.62, 7.94], [7.78, 5.4, 3.93], [0.85, 8.37, 6.41], [6.23, 10.26, 9.01], [3.8, 7.66, 5.6], [3.02, 4.12, 0.97], [7.55, 8.01, 1.35], [0.43, 3.04, 4.5], [3.4, 8.04, 3.14]], "Sc": [[9.37, 9.68, 4.85], [8.1, 2.69, 7.9], [8.99, 6.62, 5.5], [5.77, 1.14, 0.1], [8.01, 10.08, 7.95], [6.49, 9.51, 2.44]]}}, "density": {"method": "The volume that VASP's r²SCAN+rVV10 gave after the learned potential's quench.", "known_error": "It was 4% from the measured density (root mean square) in 45 oxide glasses and dense films.", "g_per_cm3": 7.79}, "thermal_conductivity": {"method": "Calculated by the harmonic theory of Allen and Feldman, in r²SCAN+rVV10 without spin, by our plane-wave PAW DFT code. That relaxed the cell's atoms again at its volume, to 0.003 eV/Å, and found its force constants by perturbation theory, at 500 eV and Γ. They were interpolated to 4×4×4 wavevectors, with the long-ranged forces of the Born charges. A mode's diffusivity sums its couplings to the others by the heat flux, and we gave that sum's delta function a Gaussian's standard deviation of 1.3 meV, which is four spacings of the lower half of the modes. The modes have Bose–Einstein statistics, and the structure is frozen at every temperature. Anharmonicity, the long free paths of sound waves, any electrons' heat and a film's interfaces are left out.", "known_error": "It usually reads low, and it failed its check on films. For about 55 bulk oxide glasses at room temperature, it gave a median 0.8 of the measured value, and 0.65 to 1.1 for eight in ten. About a quarter of those were measured as diffusivities, which we multiplied by our own heat capacities. For 19 oxide and nitride films the median was 0.8 too, but that range was 0.5 to 1.6, and it predicted the changes between one laboratory's films no better than assuming none. In–Zn and In–Ga–Zn oxides read 0.45 to 0.75, and no oxide of Hf or Zr could be checked. Other temperatures are nearly unchecked, and the cold values can be much lower still, as Si₃N₄'s was at 100 K.", "at_300_k_w_per_m_k": 0.82, "along_x_y_and_z_at_300_k_w_per_m_k": [0.78, 0.812, 0.87], "by_temperature_w_per_m_k": {"100 K": 0.385, "150 K": 0.537, "200 K": 0.66, "250 K": 0.752, "300 K": 0.82, "400 K": 0.908, "500 K": 0.958, "600 K": 0.988}}, "dielectric_response": {"method": "Perturbation theory in r²SCAN+rVV10 by our DFT code, on a shifted 2×2×2 mesh, with the ions' part from the harmonic modes at Γ. One soft mode can dominate that part in a cell.", "known_error": "These weren't themselves checked against measurements. In 356 oxide cells both constants were a median 2% above those of a method in VASP, whose static constant erred by about 25% against measured oxides. That one was 1.6 to 1.8 times too high for five of nine films with much La or Zr, and only 0.4 to 0.6 of the four highest measured constants, those of Nb₂O₅, SrTa₂O₆, LaLuO₃ and a bismuth borate.", "electronic_dielectric_constant": 5.48, "static_dielectric_constant": 21.5, "mean_born_charges_e": {"Al": 2.91, "Hf": 4.71, "N": -3.14, "O": -2.57, "Sc": 3.65}}, "notes_on_the_results": {"remarks": ["1 of the 6 melts showed Bragg peaks at first, and ended amorphous only when cooled again, faster."]}, "run_times": ["r²SCAN+rVV10 relaxation, perturbation theory with a field and Allen–Feldman sums in our DFT code (100 atoms): 801 s on 16 vCPUs (Intel Xeon)."]}